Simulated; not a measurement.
{"formula": "BaMnSnSe4", "space_group": "Fdd2", "property": "orbital make-up of the electronic states", "method": {"name": "r²SCAN+rVV10, with Löwdin's projections of the states", "program": "our DFT code", "known_error": "In our tests on 61 crystals, our DFT code and VASP agreed within 0.05 eV on a centre and 1 point on a share nine times in ten, but another choice of orbitals often changes a share by 10 to 60% of itself, and typically moves a centre by 0.1 eV, or by 0.3 for an early metal's d and 0.7 for a metal's p."}, "notes": ["Our DFT code projects the states on free atoms' orbitals, made orthogonal by Löwdin's method, and our own script averages over energy, so counts and shares are approximate.", "A shell's centre is the mean energy of the middle 80% of its filled states, over all its element's atoms, and its marks are the means around their 10% and 90% points. Its count includes its share of the bonds, so a formally empty shell has one too.", "Energies are from the valence-band top, and states are counted down to −12 eV, or −17 for Ba 5p, Sn 5s, Sn 5p and Se 4p. A shell may have gaps between its marks, so its centre is a mean and needn't be a level. Weight in a distant band can pull a mark far out, and the centre too.", "The shares of the highest filled and the lowest empty state are means over any states that are degenerate with them. Those within 0.3 eV can differ, since a flatter band nearby can outweigh that state.", "The rest of the states lies in shells that aren't named, such as most elements' outer s, or in no orbital, as between the atoms. Most metals' empty p shells aren't projected on, so their neighbours' counts and shares take in part of that weight.", "The empty d shell of Ba is projected on for the shares, and not for the counts.", "The d shell of Ba is wide enough to take in part of the neighbours' states, so its weight in the filled states can be too high.", "These states are calculated without spin–orbit coupling, which would split Ba 5p, Se 4p and Sn 5p.", "The remaining notes are on the crystal's structure and ground state.", "Without a U, the gap in r²SCAN+rVV10 of a compound with moments on an open d shell can be several times too narrow.", "r²SCAN+rVV10 can choose the wrong magnetic order, or give one to a crystal that really has none."], "structure": {"cell": {"a": 22.345, "b": 22.747, "c": 13.416}, "sites": [["Ba", "8a", 0, 0, 0], ["Ba", "8a", 0, 0, 0.4985], ["Ba", "16b", 0.0009, 0.2479, 0.9989], ["Mn", "16b", 0.0732, 0.3743, 0.288], ["Mn", "16b", 0.1126, 0.3762, 0.7525], ["Sn", "16b", 0.0692, 0.1252, 0.2073], ["Sn", "16b", 0.1148, 0.1246, 0.7487], ["Se", "16b", 0.0301, 0.1236, 0.8723], ["Se", "16b", 0.033, 0.3756, 0.6219], ["Se", "16b", 0.0418, 0.3743, 0.1086], ["Se", "16b", 0.044, 0.1264, 0.3902], ["Se", "16b", 0.1234, 0.2108, 0.6283], ["Se", "16b", 0.1238, 0.0388, 0.1286], ["Se", "16b", 0.1244, 0.0401, 0.625], ["Se", "16b", 0.1243, 0.2105, 0.126]], "relaxed_in": "r²SCAN+rVV10", "starting_structure": "a measured one from the Crystallography Open Database"}, "values": {"filled_shells": {"Ba 5p": {"electrons_per_atom": 6.0, "centre_eV": -12.36, "lower_mark_eV": -13.1, "upper_mark_eV": -11.7}, "Mn 3d": {"electrons_per_atom": 5.3, "centre_eV": -2.43, "lower_mark_eV": -3.4, "upper_mark_eV": -0.6}, "Sn 5s": {"electrons_per_atom": 1.3, "centre_eV": -7.89, "lower_mark_eV": -13.3, "upper_mark_eV": -5.8}, "Sn 5p": {"electrons_per_atom": 2.1, "centre_eV": null, "lower_mark_eV": null, "upper_mark_eV": -2.0}, "Se 4p": {"electrons_per_atom": 4.9, "centre_eV": -1.98, "lower_mark_eV": -4.2, "upper_mark_eV": -0.6}}, "shares_within_0.3_eV_of_the_valence_band_top_percent": {"Se 4p": 72, "Mn 3d": 22, "Ba 5d": 2, "Sn 5p": 1, "the rest": 3}, "shares_within_0.3_eV_of_the_conduction_band_bottom_percent": {"Se 4p": 38, "Sn 5s": 26, "Mn 3d": 18, "Ba 5d": 7, "Sn 5p": 2, "the rest": 9}, "shares_of_the_highest_filled_state_percent": {"Se 4p": 76, "Mn 3d": 19, "Ba 5d": 2, "the rest": 3}, "shares_of_the_lowest_empty_state_percent": {"Se 4p": 34, "Sn 5s": 29, "Mn 3d": 17, "Ba 5d": 12, "Sn 5p": 1, "the rest": 7}}, "ground_state": {"method": "r²SCAN+rVV10", "program": "our DFT code", "energy_above_hull_meV_per_atom": 0, "magnetic_order": "antiferromagnetic"}, "notes_on_the_results": {"notes": ["Part of Sn 5p lies far down, among the s bands, which pull its lower mark down to −12.5 eV, and can pull its centre too, which comes out at −5.09 eV, so neither is given as a value.", "The highest energy at which Ba 5p holds most of the states is −12.41 eV, with no empty range between that and the next filled states."]}, "run_times": {"this_property": ["Our DFT code, r²SCAN+rVV10 single point with density of states, 2 runs (56 atoms, 3×3×3 k-mesh, 6×6×6 k-mesh for the density of states, spin-polarised): 78 min to 1.7 h each on 16 vCPUs.", "Of these, the runs added for the analysis of the shells (methods run: r²SCAN+rVV10) used 21 vCPU-hours.", "Of these, the runs added for the analysis of the band edges (methods run: r²SCAN+rVV10) used 27 vCPU-hours.", "A calculation may also rest on runs that weren't added for it."]}}